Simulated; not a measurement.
{"reaction": "Ta(NEt)(NEtMe)3 → Ta(NEt)(NEtMe)2 + NEtMe", "what": "Loss of NEtMe from (ethylimido)tris(ethylmethylamido)tantalum as a radical, in the gas", "ligands": {"NEt": "ethylimido", "NEtMe": "ethylmethylamido"}, "about": "Each species is calculated as one uncharged molecule in vacuum, in its lowest form found, whatever its form in a real solid, liquid or vapour. Molecules are chosen to fill series, and some have never been made.", "series": ["Loss of X from Ta(NEt)X3 as a radical, in the gas", "Loss of NEtMe from Ta(NEtMe)3Z (Z doubly bound) as a radical, in the gas"], "method": {"program": "The DFT code, in Gaussian basis sets, with all electrons and scalar relativity (X2C).", "structures": "Shapes, conformers and spins were searched with the learned potential OrbMol-v2. The lowest few of each spin were then relaxed in PBE0-D3(BJ), which also gave the harmonic vibrations. That used x2c-TZVPPall on C and H, and the energies' basis on other atoms.", "energies": "Single points on those structures, each with a search for lower electronic states, in x2c-TZVPPall (quadruple zeta from K on) with added diffuse functions, and with no counterpoise correction. Open shells are unrestricted, and so is a singlet where that lowers it. Each species has the spin that is lowest in ωB97M-V, which is the main method. ωB97M(2) is a double hybrid. Its second-order term can fail badly for a partly filled d shell, above all in the first row.", "thermal_terms": "An ideal gas at 1 bar, of rigid rotors with PBE0-D3(BJ)'s unscaled harmonic vibrations. The entropy of modes under about 100 cm⁻¹ is damped by Grimme's formula. Only one conformer counts, so entropies and free energies of floppy molecules are rough. All the methods share these terms, and the spin–orbit shift.", "charges_and_bond_orders": "Intrinsic charges and spin populations come from the DFT code's own form of intrinsic atomic orbitals, and bond orders are Wiberg–Mayer indices in similar orbitals.", "spin_orbit_coupling": "Its shift is that of self-consistent two-component PBE0, in a triple-zeta basis with spin–orbit core potentials on heavy atoms. A light degenerate radical has its first-order lowering instead, and a free F, Cl or Br atom has its hydride's shift plus that lowering (an atom's from the DFT code's built-in PBE atom)."}, "check_against_measurements": "This reaction counts as unchecked, as the check had too few cases like it. On 30 measured transition metals' bond enthalpies (nearly all to F, Cl or methyl, and none of them to Zr or Hf), ωB97M-V is off by a mean of 18 kJ/mol (4.8%), and passes the marks that were set beforehand.", "check_of_the_search": "Of 139 random reactions that were searched again, with 2.5 times the effort and other random starts, 0 of 263 species and 2 of 32 saddles came out over 4 kJ/mol lower. The largest fall in a barrier was 41 kJ/mol (13%). The reaction enthalpies moved by a mean of 0.1 kJ/mol (0.04%). That leaves out 1 whose repeat hadn't ended.", "products_less_reactants": {"enthalpy_at_298_K_kJ_per_mol": {"ωB97M-V": 379.3, "PBE0-D3(BJ)": 368.1, "r²SCAN-D4": 354.0, "ωB97M(2)": 389.2}, "agreement": "The 4 values agree on its sign. They span 35 kJ/mol, or 9% of ωB97M-V's.", "no_value": {"CCSD(T)": "A run failed, or lacked memory."}, "its_parts_kJ_per_mol": {"ωB97M-V electronic energy": 390.5, "spin–orbit shift": -0.1, "PBE0-D3(BJ) zero-point energy": -12.7, "heating to 298 K": 1.5}, "PBE0-D3(BJ)_entropy_at_298_K_J_per_mol_K": 216, "ωB97M-V_Gibbs_energy_at_1_bar_kJ_per_mol": {"298 K": 315, "500 K": 270, "700 K": 226}, "D3(BJ)_dispersion's_part_of_PBE0's_value_kJ_per_mol": 28.2}, "the_broken_bond_in_PBE0-D3(BJ)": {"ligand": "NEtMe", "distances_Å": {"Ta–N": 1.997}, "bond_order": 0.92, "relaxed_force_constant_N_per_m": 332, "ligand's_intrinsic_charge_e": -0.32, "ligand's_Bader_charge_e": -0.55, "electronic_energy_to_part_the_unrelaxed_fragments_kJ_per_mol": 409, "their_relaxation_afterwards_kJ_per_mol": {"the rest": -21, "the ligand": -9}}, "ceilings_on_the_rate": {"method": "A rough ceiling, as no path was searched: the equilibrium constant, times the rate at which the two products would rejoin if every collision of hard spheres 5 Å across did so, and at most kT/h. A barrier to rejoining, a change of spin or the need to line up makes the real rate lower, perhaps by powers of ten. It's the forward rate alone, in the high-pressure limit, so a small molecule at a reactor's pressure can be far slower, and a surface far faster. The rates aren't checked against measurements, and an error of 10 kJ/mol changes one 8-fold at 300 °C. The methods share their entropies, whose error can be tenfold too, and isn't in the spread.", "200 °C": {"log10_of_the_rate_per_s": {"ωB97M-V": -20.7, "PBE0-D3(BJ)": -19.5, "r²SCAN-D4": -17.9, "ωB97M(2)": -21.8}, "spread_across_methods_in_powers_of_ten": 3.9, "in_ωB97M-V": {"set_by": "the products' parting", "ΔH_kJ_per_mol": 378, "log10_of_the_prefactor_of_exp(−ΔH/RT)_per_s": 20.9}}, "300 °C": {"log10_of_the_rate_per_s": {"ωB97M-V": -13.5, "PBE0-D3(BJ)": -12.4, "r²SCAN-D4": -11.2, "ωB97M(2)": -14.4}, "spread_across_methods_in_powers_of_ten": 3.2, "in_ωB97M-V": {"set_by": "the products' parting", "ΔH_kJ_per_mol": 376, "log10_of_the_prefactor_of_exp(−ΔH/RT)_per_s": 20.8}}, "400 °C": {"log10_of_the_rate_per_s": {"ωB97M-V": -8.3, "PBE0-D3(BJ)": -7.5, "r²SCAN-D4": -6.4, "ωB97M(2)": -9.1}, "spread_across_methods_in_powers_of_ten": 2.7, "in_ωB97M-V": {"set_by": "the products' parting", "ΔH_kJ_per_mol": 375, "log10_of_the_prefactor_of_exp(−ΔH/RT)_per_s": 20.8}}}, "species": [{"species": "Ta(NEt)(NEtMe)3", "name": "(ethylimido)tris(ethylmethylamido)tantalum", "formula": "C11H29N4Ta", "spin": "singlet", "starts_relaxed": {"by the learned potential": 48, "by DFT, until clearly higher": 2}, "in_PBE0-D3(BJ)": {"bonds_to_the_centre": [{"ligand": "NEt", "count": 1, "distances_Å": {"Ta–N": 1.768}, "bond_order": 2.04, "relaxed_force_constant_N_per_m": 737, "ligand's_intrinsic_charge_e": -0.42}, {"ligand": "NEtMe", "count": 3, "distances_Å": {"Ta–N": 1.995}, "bond_order": 0.92, "relaxed_force_constant_N_per_m": 332, "ligand's_intrinsic_charge_e": -0.32}], "angles_degrees": {"N–Ta–N": [108, 109, 111]}, "centre's_charge_e": {"intrinsic": 1.39, "Bader": 2.55}, "dipole_moment_D": 1.53, "highest_filled_level_eV": -5.63, "orbital_gap_eV": 5.36, "zero_point_energy_kJ_per_mol": 1053.3, "entropy_at_298_K_J_per_mol_K": 684, "strongest_harmonic_infrared_bands_[cm⁻¹,km/mol]": [[1026, 243], [1373, 306], [2969, 109], [2980, 432], [3123, 149]], "atoms_Å": "Ta 0.000 0.000 0.000; C 3.551 1.490 1.156; C 2.651 1.768 -0.038; N 1.469 0.984 -0.027; H 3.020 1.690 2.088; H 4.446 2.116 1.125; H 3.864 0.444 1.162; H 3.213 1.582 -0.964; H 2.390 2.835 -0.052; C -2.036 -0.715 3.333; C -1.410 -1.455 2.161; N -0.117 -0.947 1.752; C 0.926 -1.173 2.723; H -2.128 0.348 3.102; H -3.030 -1.111 3.553; H -1.434 -0.815 4.237; H -1.329 -2.527 2.400; H -2.103 -1.396 1.310; H 0.757 -0.628 3.661; H 1.884 -0.848 2.323; H 1.005 -2.241 2.974; C -3.983 0.861 0.225; C -2.814 0.653 -0.726; N -1.558 1.219 -0.275; C -1.558 2.662 -0.243; H -3.765 0.440 1.208; H -4.882 0.380 -0.165; H -4.207 1.920 0.357; H -2.681 -0.423 -0.892; H -3.071 1.068 -1.713; H -2.237 3.064 0.519; H -1.867 3.080 -1.212; H -0.557 3.028 -0.020; C 0.051 -3.773 -0.916; C -0.685 -2.529 -1.390; N 0.142 -1.341 -1.469; C 1.074 -1.358 -2.570; H 0.865 -4.040 -1.591; H -0.629 -4.627 -0.860; H 0.473 -3.600 0.076; H -1.149 -2.719 -2.369; H -1.520 -2.345 -0.702; H 1.802 -2.176 -2.495; H 0.548 -1.473 -3.529; H 1.631 -0.423 -2.600"}}, {"species": "Ta(NEt)(NEtMe)2", "name": "(ethylimido)bis(ethylmethylamido)tantalum", "formula": "C8H21N3Ta", "spin": "doublet", "⟨S²⟩_in_ωB97M-V": 0.755, "starts_relaxed": {"by the learned potential": 48, "by DFT, until clearly higher": 2}, "in_PBE0-D3(BJ)": {"bonds_to_the_centre": [{"ligand": "NEt", "count": 1, "distances_Å": {"Ta–N": 1.765}, "bond_order": 2.06, "relaxed_force_constant_N_per_m": 743, "ligand's_intrinsic_charge_e": -0.43}, {"ligand": "NEtMe", "count": 2, "distances_Å": {"Ta–N": 1.995}, "bond_order": 0.97, "relaxed_force_constant_N_per_m": 315, "ligand's_intrinsic_charge_e": -0.31}], "angles_degrees": {"N–Ta–N": [113, 115, 131]}, "centre's_charge_e": {"intrinsic": 1.05, "Bader": 2.01}, "centre's_intrinsic_spin_population": 1.13, "dipole_moment_D": 2.14, "highest_filled_level_eV": -4.91, "orbital_gap_eV": 3.57, "zero_point_energy_kJ_per_mol": 762.9, "entropy_at_298_K_J_per_mol_K": 586, "strongest_harmonic_infrared_bands_[cm⁻¹,km/mol]": [[1273, 111], [1371, 294], [2992, 276], [3037, 123], [3121, 103]], "atoms_Å": "Ta 0.000 0.000 0.000; C 3.919 0.779 0.499; C 3.020 0.699 -0.726; N 1.671 0.399 -0.404; H 3.907 -0.168 1.042; H 3.573 1.563 1.175; H 4.950 1.001 0.214; H 3.413 -0.060 -1.415; H 3.063 1.652 -1.269; C -2.452 0.342 3.148; C -1.563 -0.704 2.494; N -0.315 -0.185 1.961; C 0.643 0.130 3.000; H -3.370 -0.115 3.524; H -1.952 0.823 3.989; H -2.722 1.119 2.430; H -2.122 -1.196 1.689; H -1.338 -1.501 3.217; H 1.587 0.441 2.557; H 0.295 0.940 3.651; H 0.833 -0.747 3.634; C 0.434 -0.341 -3.422; C -1.004 -0.487 -2.982; N -1.196 -0.344 -1.555; C -2.592 -0.489 -1.197; H 0.506 -0.465 -4.504; H 1.068 -1.090 -2.944; H 0.827 0.641 -3.156; H -1.626 0.257 -3.502; H -1.387 -1.470 -3.295; H -2.752 -0.324 -0.124; H -3.217 0.247 -1.718; H -2.977 -1.490 -1.435"}}, {"species": "NEtMe", "name": "ethylmethylaminyl radical", "formula": "C3H8N", "smiles": "CC[N]C", "spin": "doublet", "⟨S²⟩_in_ωB97M-V": 0.754}], "run_times": ["search over shapes, conformers and spins, with the learned potential OrbMol-v2, 3 runs (12 to 45 atoms): 22 to 680 s each on 4 vCPUs (AMD EPYC, Intel Xeon).", "PBE0-D3(BJ) relaxations and vibrations, in the DFT code, 2 runs (33 to 45 atoms): 1,164 to 1,439 s each on 16 vCPUs (AMD EPYC).", "single points in four functionals, with PBE0's charges and bond orders, in the DFT code, 2 runs (33 to 45 atoms): 360 to 494 s each on 16 vCPUs (AMD EPYC).", "PBE0-D3(BJ) relaxations and vibrations, in the DFT code (12 atoms): 32 s on 4 vCPUs (AMD EPYC).", "single points in four functionals, with PBE0's charges and bond orders, in the DFT code (12 atoms): 47 s on 4 vCPUs (AMD EPYC).", "PBE0 single points without and with spin–orbit coupling, in the DFT code, 2 runs (33 to 45 atoms): 48 to 184 s each on 16 vCPUs (AMD EPYC).", "CCSD(T) in a triple-zeta basis, and MP2 in a quadruple-zeta one, in the DFT code (45 atoms): 260 s on one H200.", "CCSD(T), not tried on CPUs once it had given no value on a GPU: 2 s on 4 vCPUs (AMD EPYC).", "PBE0 single points without and with spin–orbit coupling, in the DFT code (12 atoms): 33 s on 4 vCPUs (AMD EPYC).", "CCSD(T) in a triple-zeta basis, and MP2 in a quadruple-zeta one, in the DFT code (12 atoms): 94 s on 8 vCPUs (AMD EPYC).", "PBE0-D3(BJ) single points of the two unrelaxed fragments, in the DFT code (33 atoms): 39 s on 16 vCPUs (AMD EPYC)."]}